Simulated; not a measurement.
{"formula": "Sr2Ir4Sn3Ge", "space_group": "P-4m2", "property": "relaxed structure and formation energy", "method": {"name": "r²SCAN", "program": "our DFT code", "known_error": "On alloys and other crystals with few anions or none in our tests, it missed measured formation enthalpies by 0.05 eV per atom and volumes by 1.5% on average. Its competing phases and elements may have used any of our builds. Put on one zero, their energies agreed within 0.13 meV per atom in nine of ten, but about one magnetic run in fifty ended in another state."}, "notes": ["A learned potential took the relaxation's first steps, and DFT finished it. No distortion of lower symmetry was looked for, except any that an order of spins or orbitals brings, so the crystal may be unstable against one.", "The values with spin–orbit coupling rest on a further run, with no atom moved. All the others leave it out. In our tests on six compounds, our DFT code and VASP differed by 0.01 eV per atom on average in the coupling's effect on the formation energy.", "The hull is built from a list of measured and predicted phases of these elements, in the same method. Most of those were relaxed by a learned potential and then loosely by DFT, which in a few left the potential's cell as it was.", "In our tests the cohesive energies of 22 transition metals missed by 0.4 eV per atom on average, and a compound carries its elements' errors in proportion.", "The states at the Fermi level are averaged over about 0.1 eV.", "A label such as Ir1 counts that element's sites, in the structure's order.", "The formation energy is relative to fcc Sr (ferromagnetic in r²SCAN, unlike the real metal; the moments lower that metal by about 8 meV per Sr atom), fcc Ir, grey Sn and diamond Ge.", "Our list of phases has no other structure of this formula, so none was compared.", "r²SCAN puts grey tin, the reference for Sn, about 0.1 eV per atom too far below white tin, the metal (against the real difference in Mehl et al., arXiv:2010.07168). So a metal's formation energy can be about 0.1 eV too high for each Sn atom, as our fit to measured intermetallics also finds, with a wide scatter. That changes its energy above the hull only where elemental Sn is a competing phase."], "values": {"formation_energy_eV_per_atom": -0.519, "energy_above_hull_meV_per_atom": 54, "cohesive_energy_eV_per_atom": 5.09, "band_gap_eV": 0.0, "states_at_fermi_level_per_eV_per_atom": 0.46, "unenhanced_sommerfeld_coefficient_mJ_per_K2_per_mol_of_atoms": 1.08, "density_g_per_cm3": 10.61, "volume_Å3_per_atom": 21.49, "magnetic_order": "none", "formation_energy_with_spin_orbit_eV_per_atom": -0.501, "band_gap_with_spin_orbit_eV": 0.0, "states_at_fermi_level_with_spin_orbit_per_eV_per_atom": 0.47, "dimensions_of_bonding": 3, "is_polar": false, "nearest_neighbours_Å": {"Ir–Ge": 2.59, "Ir–Sn": 2.59, "Sr–Sn": 3.41}, "neighbours": {"Sr": "6 Sn (4 at 3.41 and 2 at 3.50 Å), 8 Ir (4 at 3.44 and 4 at 3.50 Å) and 2 Ge at 3.50 Å [1 more Sn at 4.11 Å]", "Ir1 and Ir2": "4 Sn at 2.64 Å, 4 Ir at 3.16 Å and 4 Sr at 3.50 Å", "Ir3": "3 Sn (2 at 2.59 and 1 at 2.66 Å), 2 Ge at 2.59 Å and 4 Sr at 3.44 Å", "Sn1": "4 Ir at 2.59 Å, 4 Ge at 3.16 Å and 4 Sr at 3.50 Å", "Sn2": "5 Ir (4 at 2.64 and 1 at 2.66 Å) and 4 Sr at 3.41 Å", "Ge": "4 Ir at 2.59 Å, 4 Sn at 3.16 Å and 4 Sr at 3.50 Å [distorted cuboctahedron]"}, "lowest_mixture_of_other_formulas": [{"formula": "SrIr2Sn2", "space_group": "P4/nmm", "share_of_atoms": 0.75, "formation_energy_eV_per_atom": -0.524, "structure_is_from": "OQMD"}, {"formula": "SrIr2Ge2", "space_group": "I4/mmm", "share_of_atoms": 0.25, "formation_energy_eV_per_atom": -0.721, "structure_is_from": "the Materials Project"}], "energy_above_that_mixture_meV_per_atom": 54}, "structure": {"cell": {"a": 4.462, "c": 10.794}, "sites": [["Sr", "2g", 0, 0.5, 0.2502], ["Ir", "1a", 0, 0, 0], ["Ir", "1b", 0.5, 0.5, 0], ["Ir", "2g", 0, 0.5, 0.6223], ["Sn", "1c", 0.5, 0.5, 0.5], ["Sn", "2g", 0, 0.5, 0.8692], ["Ge", "1d", 0, 0, 0.5]], "relaxed_in": "r²SCAN", "before_relaxation": {"source": "a calculated one from the Alexandria database", "space_group": "P-4m2", "cell": {"a": 4.506, "c": 10.845}, "sites": [["Sr", "2g", 0, 0.5, 0.2515], ["Ir", "1a", 0, 0, 0], ["Ir", "1b", 0.5, 0.5, 0], ["Ir", "2g", 0, 0.5, 0.622], ["Sn", "1c", 0.5, 0.5, 0.5], ["Sn", "2g", 0, 0.5, 0.8685], ["Ge", "1d", 0, 0, 0.5]]}}, "notes_on_the_results": {"notes": ["No lower state came from starting with parallel or opposed spins."]}, "run_times": {"relaxation_and_ground_state": ["The learned potential PET-MAD, first guess at the structure, which DFT may not use (10 atoms): 10 s on 4 vCPUs (AMD EPYC).", "Our DFT code, r²SCAN single point, 9 runs: from 11 s (10 atoms, 144 k-points, light settings) to 49 s (20 atoms, 72 k-points, spin-polarised, light settings) on 4 vCPUs (AMD EPYC), summing to 4.0 min.", "Our DFT code, r²SCAN single point, 2 runs (20 atoms, 72 k-points, spin-polarised, light settings): 21 to 29 s each on 16 vCPUs (AMD EPYC).", "Our DFT code, r²SCAN relaxation (10 atoms, 196 k-points, 5 steps): 14 s on 16 vCPUs (AMD EPYC).", "Our DFT code, r²SCAN single point with band energies (10 atoms, 200 k-points, bands at 121 k-points): 16 s on 16 vCPUs (AMD EPYC).", "Our DFT code, r²SCAN single point with density of states (10 atoms, 147 k-points, 1,176-point k-mesh for the density of states): 16 s on 16 vCPUs (AMD EPYC).", "Our DFT code, r²SCAN+SOC single point with density of states (10 atoms, 147 k-points, 1,176-point k-mesh for the density of states): 45 s on 16 vCPUs (AMD EPYC).", "Together these used 54 vCPU-minutes."]}}